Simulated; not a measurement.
{"formula": "ZnGeO3", "space_group": "R3c", "property": "surface energy and band edges", "of": {"face": "(0 0 0 1)", "terminations": ["half a plane of O, with Zn at 0.48 Å beneath it as cut", "half a plane of O, with Ge at 0.95 Å beneath it as cut"]}, "method": {"name": "r²SCAN on a slab", "program": "dft"}, "notes": ["The cut leaves half of one plane on each side, and a face that ends in a whole plane can have very different values.", "The cut breaks 13.8 Ge–O (1.87 to 1.95 Å) and 13.8 Zn–O (1.97 to 2.28 Å) bonds per nm², for the two new faces together.", "The slab's two sides differ, so its energy and stress are their means, and any pair of numbers is in the order of the terminations.", "The slab is bare and stoichiometric. A learned potential (PET-OMat) chose its cut.", "The remaining notes are on the crystal's structure and ground state.", "The gap of an oxide of Zn, Cd, In or tetravalent Sn in r²SCAN is often half the real one."], "caution": "Some of these results are doubtful; see the notes after them.", "structure": {"cell": {"a": 5.016, "c": 13.051}, "sites": [["Zn", "6a", 0, 0, 0], ["Ge", "6a", 0, 0, 0.2238], ["O", "18b", 0.0542, 0.345, 0.2967]], "relaxed_in": "r²SCAN", "starting_structure": "a calculated one from the Open Quantum Materials Database", "slab": {"atoms": 100, "thickness_A": 21.8, "surface_cell": {"a": 5.02, "b": 8.69, "gamma": 90.0}}}, "values": {"mean_surface_energy_J_per_m2": null, "ionisation_energy_eV": null, "electron_affinity_eV": null}, "ground_state": {"method": "r²SCAN", "program": "dft", "energy_above_hull_meV_per_atom": 81, "magnetic_order": "none"}, "notes_on_the_results": {"notes": ["As cut, the slab has an electric field inside, from a polar cut or from charge that passes between its sides, and it wasn't relaxed. Another termination of this face needn't have one. Such a field tilts a slab's levels, and makes its energy depend on its thickness. So its figures are unreliable, and none is given as a value.", "The remaining notes are on the crystal's structure and ground state.", "Another structure of this formula, one from the Materials Project in space group R-3, lies 65 meV per atom below the crystal."], "on_the_method": {"known_error": "None applies, since it gives no value."}}, "run_times": {"this_property": ["The learned potential PET-OMat, first guess at the structure, which DFT may not use (10 atoms): 9 s on 4 vCPUs (Intel Xeon).", "The learned potential PET-OMat, screening and relaxations of candidate slabs, 6 runs (at most 128 atoms): from 74 s (1 face) to 7.0 min (13 faces) on 16 vCPUs (AMD EPYC), summing to 15 min.", "r²SCAN relaxation in a fixed cell, 2 runs (12 k-points, cell with vacuum): 35 s (50 atoms, 7 steps) and 44 s (70 atoms, 8 steps) on 16 vCPUs (AMD EPYC).", "r²SCAN single point, 14 runs: from 14 s (50 atoms, 12 k-points, cell with vacuum) to 7.0 min (110 atoms, 56 k-points, cell with vacuum) on 16 vCPUs (AMD EPYC), summing to 23 min.", "r²SCAN single point, 6 runs: from 8 s (10 atoms, 112 k-points) to 25 s (50 atoms, 6 k-points, cell with vacuum) on 4 vCPUs, summing to 79 s.", "r²SCAN single point with band energies (70 atoms, 12 k-points, bands at 29 k-points, cell with vacuum): 97 s on 16 vCPUs (Intel Xeon).", "r²SCAN single point with band energies, 2 runs (10 atoms, bands at 1 k-point): 6 s (98 k-points) and 6 s (4×4×4 k-mesh) on 4 vCPUs (AMD EPYC).", "HSE06 single point (10 atoms, 98 k-points): 9 s on 16 vCPUs (Intel Xeon).", "HSE06 single point (50 atoms, 6 k-points, cell with vacuum): 5.8 min on 16 vCPUs (Intel Xeon).", "Together these used 13 vCPU-hours.", "These runs were for 5 cuts of its faces together."]}}